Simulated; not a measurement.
{"formula": "SrSi7N10", "space_group": "Pc", "property": "elastic stiffness", "method": {"name": "r²SCAN, from the stresses under strains of about 1% with the atoms relaxed, at 0 K", "program": "dft", "known_error": "In our tests of r²SCAN on semiconductors and insulators without moments, the bulk modulus was typically 6% from the measured one (167 crystals), and the shear modulus 4%, mostly too high (57)."}, "notes": ["The constants are the independent ones, in Voigt's notation, with x along a and y in the plane of a and b.", "The first three moduli are a polycrystal's, as Hill's means of Reuss's and Voigt's bounds, and they give the sound speeds and the Debye temperature. The hydrostatic bulk modulus is a single crystal's, in the limit of zero pressure. The minimum conductivity is Cahill's estimate of what vibrations alone would carry in the same solid fully disordered, at high temperature, and isn't the crystal's.", "An elastically stable crystal can still have unstable vibrations.", "The remaining notes are on the crystal's structure and ground state.", "The gap in r²SCAN is typically 20 to 30% too narrow, by our tests."], "values": {"bulk_modulus_GPa": 165, "shear_modulus_GPa": 104, "young_modulus_GPa": 257, "poisson_ratio": 0.24, "elastically_stable": true, "elastic_constants_GPa": {"C11": 306, "C12": 130, "C13": 82.4, "C22": 297, "C23": 67.6, "C33": 335, "C44": 86.7, "C55": 110, "C66": 112, "C15": -16.5, "C25": -16.3, "C35": -15.4, "C46": -10.0}, "density_g_per_cm3": 3.32, "hydrostatic_bulk_modulus_GPa": 164, "bulk_modulus_bounds_GPa": [164, 166], "shear_modulus_bounds_GPa": [102, 106], "universal_anisotropy_index": 0.2, "bulk_over_shear_modulus": 1.59, "young_moduli_along_x_y_z_GPa": [240, 238, 307], "linear_compressibilities_along_x_y_z_per_TPa": [1.84, 2.12, 2.15], "longitudinal_sound_speed_km_per_s": 9.56, "transverse_sound_speed_km_per_s": 5.59, "mean_sound_speed_km_per_s": 6.2, "debye_temperature_K": 811, "minimum_lattice_thermal_conductivity_W_per_m_K": 2.2}, "structure": {"cell": {"a": 6.835, "b": 6.729, "c": 9.61, "beta": 106.11}, "sites": [["Sr", "2a", 0.005, 0.0507, 0.0054], ["Si", "2a", 0.1015, 0.3761, 0.3556], ["Si", "2a", 0.2852, 0.3654, 0.6721], ["Si", "2a", 0.4121, 0.0258, 0.3372], ["Si", "2a", 0.467, 0.3708, 0.9773], ["Si", "2a", 0.5972, 0.0267, 0.649], ["Si", "2a", 0.6548, 0.3805, 0.2811], ["Si", "2a", 0.8419, 0.395, 0.5913], ["N", "2a", 0.0635, 0.3821, 0.532], ["N", "2a", 0.2037, 0.156, 0.3335], ["N", "2a", 0.2471, 0.416, 0.8405], ["N", "2a", 0.3827, 0.1317, 0.6879], ["N", "2a", 0.4524, 0.4619, 0.1411], ["N", "2a", 0.5043, 0.1175, 0.9931], ["N", "2a", 0.6319, 0.1298, 0.3006], ["N", "2a", 0.6644, 0.4986, 0.4406], ["N", "2a", 0.7952, 0.1659, 0.6437], ["N", "2a", 0.872, 0.422, 0.2263]], "relaxed_in": "r²SCAN", "starting_structure": "a calculated one from the Materials Project"}, "ground_state": {"method": "r²SCAN", "program": "dft", "energy_above_hull_meV_per_atom": 16, "magnetic_order": "none"}, "run_times": {"this_property": ["r²SCAN relaxation in a fixed cell for the elastic constants, 9 runs (36 atoms, 48 k-points): from 26 s to 55 s (both of those: 6 steps) on 16 vCPUs (AMD EPYC), summing to 5.7 min."]}}